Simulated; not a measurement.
{"material": "R-3m PtCoO₂(0001) on Fm-3m HfN(100)", "family": "joints between two conductors", "design": {"substrate": "HfN", "film": "PtCoO2", "fit": 1}, "method": "One abrupt interface between two stoichiometric slabs in vacuum, at 0 K, with the film strained to the substrate. Indices are on the axes of each space group's standard setting. Each crystal was relaxed beforehand in r²SCAN+rVV10 in VASP. The learned potential PET-MAD ranked its faces and endings, and with D3 chose the arrangement, and but for magnetic metals and some other magnets set the film's thinning and inner displacements and each slab's far face, which DFT holds as they are. r²SCAN+rVV10 in our DFT code (PAW, 480 eV, dipole correction) relaxed up to 6 Å on each side of the interface, and the same atoms of each slab alone, for up to three pairs of endings. The values are those of the pair with the highest work of separation less the cost of its two cuts, which is the potential's less what the bare slabs gain in DFT.", "check_against_measurements": {"summary": "The works were compared with published values for 30 pairs. The 6 pairs of solid elements, whose values rest on estimated surface energies, were 0.27 J/m² off (root mean square), but the 24 of a metal on a carbide, nitride or boride, mostly measured as liquid drops and then raised by 28% (the median by which the solid metals' calculated surface energies exceed their liquids' measured surface tensions), were 1.3 J/m² too high on average, and their differences hardly beat predicting none (1.15 against 1.26 J/m²). The work functions of 41 faces, nearly all of elements, were 0.31 eV off, and 0.11 eV too low on average. Works between other compounds, and the distance, are unchecked. About a fifth of the library was added after this comparison: most of its magnets, ordered alloys and semimetals, every crystal of over 24 atoms, and those with Pr, Nd or a noble gas.", "properties": {"work of separation": {"bar": "missed, with an error in a change of 1.18 J/m², against a bar of 0.45 and 1.44 for predicting no change", "least_change_taken_as_resolved": "1.45 J/m²"}, "contact potential": {"bar": "missed, with an error in a change of 0.41 eV, against a bar of 0.30 and 0.82 for predicting no change", "least_change_taken_as_resolved": "0.45 eV"}}}, "warnings": ["Nothing tests how far the two crystals would react in time, or whether this interface could be grown. Other faces, endings or oxygen contents can give very different values."], "substrate": {"formula": "HfN", "space_group": "Fm-3m", "lattice_lengths_A": [4.514, 4.514, 4.514], "face": "(100)", "cells_in_the_ending": 1, "outer_planes_before_relaxing": "HfN, HfN at 2.3 Å", "on_the_relaxed_bare_face": "each element's outermost atom lies at a depth of 0.0 Å for N and 0.2 Å for Hf", "bare_work_function_eV": 2.22}, "film": {"formula": "PtCoO2", "space_group": "R-3m", "lattice_lengths_A": [2.815, 2.815, 17.819], "face": "(0001)", "cells_in_the_ending": 1, "outer_planes_before_relaxing": "Pt, O at 2.0 Å, Co at 3.0 Å", "on_the_relaxed_bare_face": "each element's outermost atom lies at a depth of 0.0 Å for Pt, 2.1 Å for O and 3.0 Å for Co", "note": "The lattice lengths are the unstrained crystal's, and the bare levels the strained film's.", "bare_work_function_eV": 5.31}, "fit": "15 cells of PtCoO₂(0001) on 10 of HfN(100), with [5-720] along [01-2], in 101.9 Å² and 240 atoms; the film is strained by +1.4% and −2.4% in the plane and +0.4% along its normal", "values": {"work_of_separation_J_per_m2": 5.23, "shortest_distance_across_A": 2.47, "contact_potential_eV": 3.09}, "standard_errors": {}, "definitions": {"work_of_separation_J_per_m2": "The energy to part the interface into two relaxed slabs, with the film still strained.", "shortest_distance_across_A": "The shortest distance between an atom of the substrate and one of the film.", "contact_potential_eV": "The film's work function less the substrate's, on the bare faces that join."}, "search": ["the learned potential PET-MAD, with D3's dispersion, relaxed 32 placings of 2 pairs of endings, and has a work of separation of 4.72 J/m² for this one", "HfN ends, before relaxing and in one cell of its face, in HfN, HfN at 2.3 Å", "PtCoO₂ ends, before relaxing and in one cell of its face, in Pt, O at 2.0 Å, Co at 3.0 Å"], "other_endings": ["in the same DFT with PtCoO₂ ending in O, Co at 1.0 Å, O at 1.9 Å, which ranks 0.39 J/m² behind: contact potential +5.68 eV and work of separation 4.92 J/m², with a bare work function of 7.91 eV for PtCoO₂ and O–Hf nearest across (its joined cell's furthest atom, of Hf, moved 0.47 Å)"], "bonding": "shortest distance across 2.47 Å (Pt–Hf, the film's atom first); contacts within 1.17 times their covalent radii and 0.7 Å of both atoms' shortest: Pt–Hf 25.5 per nm² at 2.47–3.17 Å", "structure": {"cell_A": [[3.192, 9.576, 0.0], [-9.576, 3.192, 0.0], [0.0, 0.0, 38.4]], "symbols": "Hf N Hf N Hf N Hf N Hf N Hf N Hf N Hf N Hf N Hf N Hf N Hf N Hf N Hf N Hf N Hf N Hf N Hf N Hf N Hf N Hf N Hf N Hf N Hf N Hf N Hf N Hf N Hf N Hf N Hf N Hf N Hf N Hf N Hf N Hf N Hf N Hf N Hf N Hf N Hf N Hf N Hf N Hf N Hf N Hf N Hf N Hf N Hf N Hf N Hf N Hf N Hf N Hf N Hf N Hf N Hf N Hf N Hf N Hf N Hf N O Co O Pt O Co O Pt O Co O Pt O Co O Pt O Co O Pt O Co O Pt O Co O Pt O Co O Pt O Co O Pt O Co O Pt O Co O Pt O Co O Pt O Co O Pt O Co O Pt O Co O Pt O Co O Pt O Co O Pt O Co O Pt O Co O Pt O Co O Pt O Co O Pt O Co O Pt O Co O Pt O Co O Pt O Co O Pt O Co O Pt O Co O Pt O Co O Pt O Co O Pt O Co O Pt", "substrate_atoms": 120, "positions_from_the_learned_potential_A": [[-4.78, 4.79, 7.32], [-6.38, 3.19, 7.12], [-6.38, 3.19, 9.48], [-4.78, 4.79, 9.46], [-4.79, 4.79, 11.74], [-6.38, 3.19, 11.74], [-6.38, 3.19, 13.97], [-4.79, 4.79, 14.01], [-4.78, 4.78, 16.32], [-6.38, 3.18, 16.31], [-6.34, 3.21, 18.94], [-4.75, 4.77, 18.41], [-4.78, 7.98, 7.32], [-6.38, 6.38, 7.12], [-6.38, 6.38, 9.48], [-4.78, 7.98, 9.46], [-4.79, 7.98, 11.74], [-6.38, 6.38, 11.74], [-6.38, 6.38, 13.97], [-4.79, 7.98, 14.01], [-4.81, 7.97, 16.32], [-6.38, 6.39, 16.29], [-6.3, 6.35, 18.99], [-4.81, 8.01, 18.4], [-4.78, 11.17, 7.32], [-6.38, 9.58, 7.12], [-6.38, 9.57, 9.48], [-4.78, 11.17, 9.46], [-4.79, 11.17, 11.74], [-6.38, 9.58, 11.74], [-6.39, 9.58, 13.97], [-4.79, 11.17, 14.01], [-4.8, 11.18, 16.32], [-6.4, 9.58, 16.29], [-6.57, 9.6, 18.92], [-4.84, 11.13, 18.41], [-1.59, 4.79, 7.32], [-3.19, 3.19, 7.12], [-3.19, 3.19, 9.48], [-1.59, 4.79, 9.46], [-1.6, 4.79, 11.74], [-3.19, 3.19, 11.74], [-3.19, 3.19, 13.97], [-1.6, 4.79, 14.01], [-1.6, 4.79, 16.32], [-3.18, 3.18, 16.3], [-3.15, 3.2, 18.95], [-1.62, 4.78, 18.41], [-1.59, 7.98, 7.32], [-3.19, 6.38, 7.12], [-3.19, 6.38, 9.48], [-1.59, 7.98, 9.46], [-1.6, 7.98, 11.74], [-3.19, 6.38, 11.74], [-3.2, 6.38, 13.97], [-1.6, 7.98, 14.01], [-1.61, 7.97, 16.32], [-3.2, 6.39, 16.27], [-3.21, 6.36, 19.03], [-1.65, 8.0, 18.39], [-4.78, 1.6, 7.32], [-3.19, 9.58, 7.12], [-3.19, 9.57, 9.48], [-4.78, 1.6, 9.46], [-4.79, 1.6, 11.74], [-3.19, 9.58, 11.74], [-3.2, 9.58, 13.97], [-1.59, 11.17, 14.02], [-4.79, 1.6, 16.32], [-3.2, 9.58, 16.28], [-3.28, 9.57, 18.86], [-1.58, 11.12, 18.44], [-7.98, 4.79, 7.32], [-9.57, 3.19, 7.12], [-6.38, 12.77, 9.48], [-7.98, 4.79, 9.46], [-7.98, 4.79, 11.74], [0.0, 0.0, 11.74], [-9.57, 3.19, 13.97], [-7.98, 4.79, 14.01], [-7.96, 4.79, 16.31], [-9.57, 3.19, 16.3], [-9.49, 3.24, 18.95], [-7.9, 4.79, 18.41], [-7.98, 7.98, 7.32], [0.01, 3.19, 7.12], [0.0, 3.19, 9.48], [-7.98, 7.98, 9.46], [1.6, 4.79, 11.74], [0.0, 3.19, 11.74], [0.0, 3.19, 13.97], [1.59, 4.79, 14.01], [1.58, 4.79, 16.32], [0.01, 3.19, 16.3], [0.1, 3.18, 18.95], [1.55, 4.82, 18.4], [1.6, 7.98, 7.32], [0.01, 6.38, 7.12], [0.0, 6.38, 9.48], [1.6, 7.98, 9.46], [1.6, 7.98, 11.74], [0.0, 6.38, 11.74], [-0.01, 6.38, 13.96], [1.59, 7.98, 14.01], [1.58, 7.98, 16.31], [-0.02, 6.39, 16.27], [-0.15, 6.4, 19.01], [1.52, 7.99, 18.39], [-1.59, 1.6, 7.32], [0.01, 9.58, 7.12], [0.0, 9.57, 9.48], [-1.59, 1.6, 9.46], [-1.6, 1.6, 11.74], [0.0, 9.58, 11.74], [-0.0, 9.58, 13.97], [-1.59, 1.6, 14.01], [-1.58, 1.6, 16.31], [-0.0, 9.58, 16.29], [0.06, 9.61, 18.9], [-1.51, 1.59, 18.41], [0.89, 8.09, 31.28], [2.32, 8.8, 30.4], [-9.01, 3.14, 29.39], [-9.02, 3.13, 27.43], [-9.02, 3.14, 25.43], [0.93, 8.11, 24.47], [2.36, 8.82, 23.52], [2.35, 8.84, 21.25], [-5.92, 11.07, 31.28], [-4.49, 11.78, 30.4], [-6.25, 2.92, 29.39], [-6.25, 2.92, 27.43], [-6.25, 2.92, 25.42], [-5.87, 11.09, 24.46], [-4.45, 11.8, 23.5], [-4.5, 11.93, 21.18], [-3.15, 10.85, 31.28], [-4.92, 1.99, 30.4], [-3.48, 2.71, 29.39], [-3.48, 2.71, 27.43], [-3.49, 2.71, 25.42], [-3.11, 10.88, 24.45], [-4.88, 2.02, 23.48], [-4.96, 2.13, 21.17], [-0.6, 5.75, 31.28], [0.83, 6.46, 30.4], [2.27, 7.18, 29.39], [2.26, 7.18, 27.43], [2.27, 7.18, 25.44], [-0.56, 5.76, 24.47], [0.89, 6.48, 23.54], [1.04, 6.45, 21.3], [-7.41, 8.73, 31.28], [-5.98, 9.44, 30.4], [-4.54, 10.16, 29.39], [-4.55, 10.15, 27.43], [-4.54, 10.16, 25.44], [-7.36, 8.74, 24.48], [-5.92, 9.46, 23.54], [-5.82, 9.44, 21.32], [-4.64, 8.51, 31.28], [-3.21, 9.23, 30.4], [-1.78, 9.95, 29.39], [-1.78, 9.94, 27.43], [-1.78, 9.95, 25.43], [-4.6, 8.53, 24.48], [-3.16, 9.24, 23.54], [-3.11, 9.18, 21.31], [-1.88, 8.3, 31.28], [-0.45, 9.02, 30.4], [0.99, 9.73, 29.39], [0.98, 9.73, 27.43], [0.98, 9.74, 25.43], [-1.83, 8.32, 24.48], [-0.4, 9.03, 23.53], [-0.38, 8.96, 21.29], [-2.09, 3.41, 31.28], [-0.66, 4.12, 30.4], [0.78, 4.84, 29.39], [0.77, 4.83, 27.43], [0.77, 4.83, 25.44], [-2.05, 3.42, 24.45], [-0.62, 4.15, 23.52], [-0.57, 4.16, 21.26], [0.68, 3.19, 31.28], [-7.47, 7.1, 30.4], [-6.03, 7.82, 29.39], [-6.04, 7.81, 27.43], [-6.03, 7.81, 25.44], [0.72, 3.21, 24.46], [-7.43, 7.13, 23.52], [-7.41, 7.07, 21.25], [-6.13, 6.17, 31.28], [-4.7, 6.89, 30.4], [-3.27, 7.61, 29.39], [-3.27, 7.6, 27.43], [-3.27, 7.6, 25.44], [-6.09, 6.19, 24.46], [-4.66, 6.92, 23.52], [-4.64, 6.83, 21.26], [-3.37, 5.96, 31.28], [-1.94, 6.68, 30.4], [-0.5, 7.39, 29.39], [-0.51, 7.39, 27.43], [-0.5, 7.39, 25.44], [-3.33, 5.98, 24.47], [-1.88, 6.7, 23.53], [-1.78, 6.63, 21.28], [-0.81, 0.85, 31.28], [-8.96, 4.76, 30.4], [-7.52, 5.48, 29.39], [-7.53, 5.47, 27.43], [-7.53, 5.47, 25.43], [-0.77, 0.88, 24.45], [-8.92, 4.78, 23.5], [0.52, 1.63, 21.23], [-7.62, 3.83, 31.28], [-6.19, 4.55, 30.4], [-4.76, 5.26, 29.39], [-4.76, 5.26, 27.43], [-4.76, 5.26, 25.43], [-7.58, 3.85, 24.45], [-6.15, 4.58, 23.51], [-6.21, 4.62, 21.25], [-4.86, 3.62, 31.28], [-3.43, 4.33, 30.4], [-1.99, 5.05, 29.39], [-2.0, 5.05, 27.43], [-2.0, 5.04, 25.43], [-4.82, 3.64, 24.45], [-3.38, 4.36, 23.51], [-3.35, 4.41, 21.27], [-0.39, 10.64, 31.28], [-2.15, 1.78, 30.4], [-0.71, 2.5, 29.39], [-0.72, 2.49, 27.43], [-0.72, 2.49, 25.43], [-0.35, 10.67, 24.44], [-2.11, 1.8, 23.49], [-2.25, 1.82, 21.19]], "relaxed_positions_A": [[-4.78, 4.79, 7.32], [-6.38, 3.19, 7.12], [-6.38, 3.19, 9.48], [-4.78, 4.79, 9.46], [-4.79, 4.79, 11.74], [-6.38, 3.19, 11.74], [-6.38, 3.19, 13.97], [-4.79, 4.78, 14.01], [-4.77, 4.78, 16.35], [-6.38, 3.18, 16.28], [-6.33, 3.2, 19.03], [-4.75, 4.74, 18.42], [-4.78, 7.98, 7.32], [-6.38, 6.38, 7.12], [-6.38, 6.38, 9.48], [-4.78, 7.98, 9.46], [-4.79, 7.98, 11.74], [-6.38, 6.38, 11.74], [-6.38, 6.38, 13.97], [-4.79, 7.98, 14.01], [-4.81, 7.97, 16.35], [-6.38, 6.38, 16.27], [-6.31, 6.34, 19.04], [-4.82, 7.99, 18.42], [-4.78, 11.17, 7.32], [-6.38, 9.58, 7.12], [-6.38, 9.57, 9.48], [-4.78, 11.17, 9.46], [-4.79, 11.17, 11.74], [-6.38, 9.58, 11.74], [-6.39, 9.58, 13.97], [-4.79, 11.17, 14.01], [-4.8, 11.17, 16.35], [-6.4, 9.58, 16.25], [-6.59, 9.6, 19.05], [-4.83, 11.14, 18.42], [-1.59, 4.79, 7.32], [-3.19, 3.19, 7.12], [-3.19, 3.19, 9.48], [-1.59, 4.79, 9.46], [-1.6, 4.79, 11.74], [-3.19, 3.19, 11.74], [-3.19, 3.19, 13.97], [-1.6, 4.79, 14.01], [-1.6, 4.78, 16.37], [-3.18, 3.18, 16.27], [-3.16, 3.17, 19.06], [-1.63, 4.77, 18.43], [-1.59, 7.98, 7.32], [-3.19, 6.38, 7.12], [-3.19, 6.38, 9.48], [-1.59, 7.98, 9.46], [-1.6, 7.98, 11.74], [-3.19, 6.38, 11.74], [-3.2, 6.38, 13.97], [-1.6, 7.98, 14.01], [-1.61, 7.97, 16.37], [-3.2, 6.38, 16.26], [-3.22, 6.32, 19.1], [-1.67, 7.99, 18.42], [-4.78, 1.6, 7.32], [-3.19, 9.58, 7.12], [-3.19, 9.57, 9.48], [-4.78, 1.6, 9.46], [-4.79, 1.6, 11.74], [-3.19, 9.58, 11.74], [-3.19, 9.57, 13.97], [-1.6, 11.17, 14.02], [-4.78, 1.59, 16.36], [-3.2, 9.57, 16.26], [-3.29, 9.54, 18.91], [-1.58, 11.09, 18.42], [-7.98, 4.79, 7.32], [-9.57, 3.19, 7.12], [-6.38, 12.77, 9.48], [-7.98, 4.79, 9.46], [-7.98, 4.79, 11.74], [0.0, 0.0, 11.74], [-9.57, 3.19, 13.97], [-7.98, 4.79, 14.01], [-7.96, 4.79, 16.34], [-9.57, 3.19, 16.28], [-9.47, 3.25, 19.02], [-7.88, 4.8, 18.41], [-7.98, 7.98, 7.32], [0.01, 3.19, 7.12], [0.0, 3.19, 9.48], [-7.98, 7.98, 9.46], [1.6, 4.79, 11.74], [0.0, 3.19, 11.74], [0.0, 3.19, 13.97], [1.59, 4.79, 14.01], [1.59, 4.79, 16.36], [0.01, 3.19, 16.26], [0.09, 3.2, 19.03], [1.54, 4.82, 18.41], [1.6, 7.98, 7.32], [0.01, 6.38, 7.12], [0.0, 6.38, 9.48], [1.6, 7.98, 9.46], [1.6, 7.98, 11.74], [0.0, 6.38, 11.74], [-0.01, 6.38, 13.97], [1.59, 7.98, 14.01], [1.58, 7.98, 16.36], [-0.02, 6.38, 16.24], [-0.15, 6.4, 19.15], [1.52, 7.99, 18.41], [-1.59, 1.6, 7.32], [0.01, 9.58, 7.12], [0.0, 9.57, 9.48], [-1.59, 1.6, 9.46], [-1.6, 1.6, 11.74], [0.0, 9.58, 11.74], [-0.0, 9.58, 13.97], [-1.59, 1.59, 14.01], [-1.58, 1.6, 16.36], [0.0, 9.57, 16.26], [0.07, 9.61, 19.01], [-1.48, 1.61, 18.41], [0.89, 8.11, 31.38], [2.32, 8.82, 30.5], [-9.01, 3.16, 29.5], [-9.02, 3.15, 27.53], [-9.02, 3.15, 25.53], [0.93, 8.12, 24.56], [2.35, 8.83, 23.6], [2.37, 8.92, 21.31], [-5.92, 11.09, 31.38], [-4.49, 11.8, 30.5], [-6.24, 2.94, 29.5], [-6.25, 2.94, 27.53], [-6.26, 2.94, 25.52], [-5.88, 11.1, 24.55], [-4.46, 11.81, 23.58], [-4.55, 12.07, 21.27], [-3.15, 10.87, 31.38], [-4.92, 2.01, 30.5], [-3.48, 2.73, 29.5], [-3.48, 2.73, 27.53], [-3.49, 2.72, 25.52], [-3.12, 10.89, 24.55], [-4.88, 2.02, 23.59], [-5.05, 2.31, 21.26], [-0.6, 5.77, 31.38], [0.83, 6.48, 30.5], [2.27, 7.2, 29.5], [2.26, 7.2, 27.53], [2.26, 7.19, 25.54], [-0.56, 5.78, 24.55], [0.89, 6.5, 23.6], [1.14, 6.45, 21.37], [-7.41, 8.75, 31.38], [-5.98, 9.46, 30.5], [-4.54, 10.18, 29.5], [-4.55, 10.17, 27.53], [-4.55, 10.17, 25.54], [-7.37, 8.76, 24.56], [-5.93, 9.47, 23.61], [-5.67, 9.49, 21.37], [-4.64, 8.53, 31.38], [-3.21, 9.25, 30.5], [-1.78, 9.97, 29.5], [-1.78, 9.96, 27.53], [-1.78, 9.96, 25.53], [-4.6, 8.55, 24.56], [-3.16, 9.26, 23.6], [-2.96, 9.29, 21.35], [-1.88, 8.32, 31.38], [-0.45, 9.04, 30.5], [0.99, 9.75, 29.5], [0.98, 9.75, 27.53], [0.98, 9.75, 25.53], [-1.84, 8.34, 24.56], [-0.41, 9.04, 23.6], [-0.29, 8.81, 21.36], [-2.09, 3.43, 31.38], [-0.66, 4.14, 30.5], [0.78, 4.86, 29.5], [0.77, 4.85, 27.53], [0.76, 4.85, 25.53], [-2.06, 3.44, 24.54], [-0.63, 4.16, 23.59], [-0.51, 4.22, 21.32], [0.68, 3.21, 31.38], [-7.47, 7.12, 30.5], [-6.03, 7.84, 29.5], [-6.04, 7.83, 27.53], [-6.04, 7.83, 25.53], [0.71, 3.23, 24.54], [-7.43, 7.16, 23.6], [-7.38, 7.09, 21.29], [-6.13, 6.19, 31.38], [-4.7, 6.91, 30.5], [-3.27, 7.63, 29.5], [-3.27, 7.62, 27.53], [-3.27, 7.61, 25.54], [-6.1, 6.21, 24.54], [-4.66, 6.95, 23.59], [-4.61, 6.84, 21.31], [-3.37, 5.98, 31.38], [-1.94, 6.69, 30.5], [-0.5, 7.41, 29.5], [-0.5, 7.41, 27.53], [-0.51, 7.4, 25.53], [-3.33, 6.0, 24.55], [-1.89, 6.72, 23.59], [-1.81, 6.62, 21.35], [-0.81, 0.87, 31.38], [-8.96, 4.78, 30.5], [-7.52, 5.5, 29.5], [-7.53, 5.49, 27.53], [-7.53, 5.49, 25.52], [-0.78, 0.89, 24.54], [-8.92, 4.8, 23.58], [0.46, 1.7, 21.3], [-7.62, 3.85, 31.38], [-6.19, 4.57, 30.5], [-4.76, 5.28, 29.5], [-4.76, 5.28, 27.53], [-4.77, 5.28, 25.52], [-7.59, 3.87, 24.53], [-6.16, 4.59, 23.59], [-6.22, 4.69, 21.32], [-4.86, 3.64, 31.38], [-3.43, 4.35, 30.5], [-1.99, 5.07, 29.5], [-1.99, 5.07, 27.53], [-2.0, 5.06, 25.53], [-4.82, 3.65, 24.54], [-3.39, 4.37, 23.59], [-3.31, 4.4, 21.35], [-0.39, 10.66, 31.38], [-2.15, 1.8, 30.5], [-0.71, 2.52, 29.5], [-0.72, 2.51, 27.53], [-0.73, 2.51, 25.52], [-0.35, 10.67, 24.54], [-2.11, 1.81, 23.57], [-2.44, 1.74, 21.28]], "largest_force_eV_per_A": 0.063}, "run_times": ["structure search with the learned potential PET-MAD and D3 (240 atoms): 600 s on 16 vCPUs (AMD EPYC).", "r²SCAN+rVV10 relaxation of a slab in our DFT code, 5 runs (120 to 240 atoms): 147 to 1,777 s each on 16 vCPUs (AMD EPYC, Intel Xeon).", "r²SCAN+rVV10 single point of a slab in our DFT code, 2 runs (240 atoms): 609 to 644 s each on 60 vCPUs (Intel Xeon).", "r²SCAN+rVV10 single point of a slab in our DFT code, 3 runs (120 atoms): 170 to 302 s each on 16 vCPUs (AMD EPYC, Intel Xeon)."]}